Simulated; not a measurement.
{"formula": "Mg2SeS", "space_group": "R-3m", "property": "point defect", "of": {"defect": "S vacancy"}, "method": {"name": "DD-RSH-CAM supercell at one k-point, with the atoms held where r²SCAN left them after a search in PBEsol, and corrected for its size", "program": "VASP 6.6.1, with our DFT code for the band gap and the permittivities, and pydefect 0.10.1 for the correction", "known_error": "Seven anion vacancies' levels were 0.2 eV from measured ones on average."}, "notes": ["Charges from +2 to −2 were calculated, in a supercell of 48 atoms whose images lie 10.0 Å apart. There, at one mean-value k-point, away from Γ, VASP relaxed twelve defect structures with PBEsol, and then, with r²SCAN, the best at each charge that the defect held. A relaxation stops, often at its first step in the second functional, once it is predicted to gain under 4 meV more in the first or 8 meV in the second, and that gain is counted. One that runs out of steps may have up to 50 meV left. The size correction (after Kumagai and Oba) uses a static permittivity of 15.9 to 16.1 by axis.", "The remaining notes are on the crystal's structure and ground state.", "The gap in r²SCAN is typically 20 to 30% too narrow, by our tests."], "structure": {"cell": {"a": 3.775, "c": 18.497}, "sites": [["Mg", "6c", 0, 0, 0.2469], ["Se", "3a", 0, 0, 0], ["S", "3b", 0, 0, 0.5]], "relaxed_in": "r²SCAN", "starting_structure": "a calculated one from the Alexandria database"}, "values": {"host_band_gap_eV": 3.41, "stable_charges": [2, 1, 0], "transition_levels": [{"charges": "+2/+1", "above_valence_band_eV": 2.09, "below_conduction_band_eV": 1.32}, {"charges": "+1/0", "above_valence_band_eV": 2.34, "below_conduction_band_eV": 1.06}]}, "ground_state": {"method": "r²SCAN", "program": "our DFT code", "energy_above_hull_meV_per_atom": 19, "magnetic_order": "none"}, "notes_on_the_results": {"notes": ["VASP then ran DD-RSH-CAM on five of the defect's structures and on the perfect cell, with the atoms held. Those are the states that were stable in r²SCAN or might become so, and the hybrid hasn't tested any other charge. The valence-band top is the perfect cell's highest level, moved by r²SCAN's step from its k-point to the true top, and the gap of 3.4 eV is DD-RSH-CAM's by our DFT code. DD-RSH-CAM's share of exact exchange falls from 100% at short range to 19% at long range, which is the inverse of the crystal's electronic permittivity, and is half way between at 0.4 Å.", "As the Fermi level rises through the gap, the defect's charge goes from +2 to +1, then 0. (+2/+1) lies 2.09 eV above the valence-band top and 1.32 eV below the conduction-band bottom. (+1/0) lies 2.34 eV above the valence-band top and 1.06 eV below the conduction-band bottom. No negative state was found to be stable in the gap (though the crossing (0/−1) lies only 0.16 eV inside the conduction band).", "Counting from the valence-band top, the study from r²SCAN's energies, in HSE06's gap of 2.9 eV, has (+2/+1) at 1.76 eV; (+1/0) at 2.08 eV. That puts (+2/+1) 1.14 eV and (+1/0) 0.81 eV below HSE06's conduction-band bottom.", "At a charge of +2, its 6 nearest Mg (at first 2.64 Å away) move about 0.3 Å outwards. At a charge of +1, with one unpaired electron, its 6 nearest Mg (at first 2.64 Å away) move about 0.15 Å outwards. At a charge of 0, its 6 nearest Mg (at first 2.64 Å away) move about 0.05 Å inwards."]}, "run_times": {"this_property": ["Our DFT code, r²SCAN DFPT permittivity and Born charges with their ground state (4 atoms, 108 k-points, further k-points of its own for the field's response): 17 s on 4 vCPUs (Intel Xeon).", "Our DFT code, RPA@r²SCAN dielectric matrix at one q-point with its ground state (4 atoms, 4 k-points, 683 empty bands, 150 eV screening cutoff): 7 s on 4 vCPUs (Intel Xeon).", "Our DFT code, DD-RSH-CAM single point (4 atoms, 108 k-points): 9 s on 16 vCPUs (Intel Xeon).", "Our DFT code, r²SCAN single point (4 atoms, 108 k-points): 4 s on 4 vCPUs (Intel Xeon).", "Our DFT code, HSE06 single point (4 atoms, 108 k-points): 10 s on 16 vCPUs (Intel Xeon).", "Our DFT code, r²SCAN single point with band energies (4 atoms, 256 k-points, bands at 4 k-points): 6 s on 4 vCPUs (Intel Xeon).", "Our DFT code, r²SCAN DFPT Γ-point phonons, permittivity and Born charges with their ground state (4 atoms, 108 k-points, further k-points of its own for the field's response): 18 s on 4 vCPUs (AMD EPYC).", "pydefect, finite-size charge corrections, 17 runs: 2 s each on 4 vCPUs (AMD EPYC), summing to 34 s.", "Its runs, timed or not, include those on the perfect crystal, and the semilocal search for the defect's structures."]}}